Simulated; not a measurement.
{"formula": "SrIrPdGaSn", "space_group": "P4/nmm", "property": "surface energy and work function", "of": {"face": "(1 0 1)", "terminations": ["2 Sr, with PdGa at 1.04 Å beneath it as cut", "PdGa, with Ir at 0.44 Å beneath it as cut"]}, "method": {"name": "r²SCAN on a slab", "program": "dft", "known_error": "In our r²SCAN tests, work functions were 0.2 eV too low on average and up to 0.7 (37 faces of 16 crystals), and five elements' mean surface energies within 21% of measurement; compounds' are untested."}, "notes": ["The surface stress is rough: in our test on one face of a metal, it went from 0.8 to 1.9 N/m with the mesh and the thickness.", "The cut breaks 9.8 Sr–Ir (3.51 to 3.54 Å), 7.8 Sr–Ga (3.36 Å), 7.8 Sr–Pd (3.49 Å), 7.8 Sr–Sn (3.46 Å), 3.9 Ir–Ga (2.52 Å), 3.9 Pd–Pd (3.23 Å) and 3.9 Pd–Sn (2.67 Å) bonds per nm², for the two new faces together.", "The slab's two sides differ, so its energy and stress are their means, and any pair of numbers is in the order of the terminations.", "The slab is bare and stoichiometric. A learned potential (PET-OMat) chose its cut and starting positions, from which r²SCAN relaxed it, with its middle held. A reconstruction may have been missed, and no other thickness was tried.", "The values leave out spin–orbit coupling."], "values": {"mean_surface_energy_J_per_m2": 1.06, "work_function_eV": [2.18, 4.58], "mean_tensile_surface_stress_averaged_over_directions_N_per_m": 0.9, "outer_atoms_move_out_from_slab_middle_A": [{"Sr": -0.24}, {"Pd": -0.39, "Ga": -0.17}]}, "structure": {"origin_choice": 2, "cell": {"a": 4.565, "c": 10.191}, "sites": [["Sr", "2c", 0.25, 0.25, 0.2585], ["Ir", "2c", 0.25, 0.25, 0.6055], ["Pd", "2a", 0.75, 0.25, 0], ["Ga", "2b", 0.75, 0.25, 0.5], ["Sn", "2c", 0.25, 0.25, 0.8634]], "relaxed_in": "r²SCAN", "starting_structure": "a calculated one from the Open Quantum Materials Database", "slab": {"atoms": 30, "thickness_A": 12.5, "surface_cell": {"a": 4.57, "b": 11.17, "gamma": 90.0}}}, "ground_state": {"method": "r²SCAN", "program": "dft", "energy_above_hull_meV_per_atom": 47, "magnetic_order": "none"}, "notes_on_the_results": {"notes": ["Another cut of this face gives 1.03 J/m²."]}, "run_times": {"this_property": ["The learned potential PET-OMat, first guess at the structure, which DFT may not use (10 atoms): 8 s on 4 vCPUs (AMD EPYC).", "The learned potential PET-OMat, screening and relaxations of candidate slabs, 3 runs (at most 112 atoms): from 82 s (1 face) to 9.2 min (13 faces) on 16 vCPUs (AMD EPYC), summing to 12 min.", "r²SCAN relaxation in a fixed cell, 5 runs (cell with vacuum): from 45 s (20 atoms, 64 k-points, 4 steps) to 1.8 min (30 atoms, 32 k-points, 6 steps) on 16 vCPUs (Intel Xeon), summing to 6.5 min.", "r²SCAN single point, 9 runs: from 21 s (10 atoms, 1,008 k-points) to 2.8 min (40 atoms, 72 k-points, cell with vacuum) on 16 vCPUs (Intel Xeon), summing to 9.3 min.", "Together these used 7.5 vCPU-hours.", "These runs were for 5 cuts of its faces together."]}}